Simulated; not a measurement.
{"formula": "Li8Hg2In", "space_group": "R-3m", "property": "plasma frequency and Fermi velocity", "method": {"name": "r²SCAN", "program": "The DFT code and BoltzTraP2 26.3.1", "known_error": "In our tests on 28 metals, its plasma frequencies missed the measured ones by 13% in the median and were mostly too high, most of all in the magnets Fe and FeSn, at 1.7 and 2.6 times the measured."}, "notes": ["BoltzTraP2 interpolated the bands from 968 irreducible k-points. The sums over the Fermi surface are at 300 K, without spin–orbit coupling. The plasma frequency is Drude's, unscreened. All electrons are taken to have one mean free path λ, which isn't calculated. Correlations that make electrons heavier are left out."], "values": {"plasma_frequency_eV": 5.7, "rms_fermi_velocity_1e5_m_per_s": 7.73, "resistivity_times_mean_free_path_1e-16_ohm_m2": 12.3, "lowest_plasma_frequency_eV": 5.17, "highest_plasma_frequency_eV": 5.95, "resistivity_times_mean_free_path_along_best_axis_1e-16_ohm_m2": 11.4, "resistivity_times_mean_free_path_along_worst_axis_1e-16_ohm_m2": 14.6}, "structure": {"cell": {"a": 4.624, "c": 31.665}, "sites": [["Li", "6c", 0, 0, 0.0913], ["Li", "6c", 0, 0, 0.1832], ["Li", "6c", 0, 0, 0.2763], ["Li", "6c", 0, 0, 0.3656], ["Hg", "6c", 0, 0, 0.4528], ["In", "3a", 0, 0, 0]], "relaxed_in": "r²SCAN", "starting_structure": "a calculated one from the Open Quantum Materials Database"}, "ground_state": {"method": "r²SCAN", "program": "dft", "energy_above_hull_meV_per_atom": 13, "magnetic_order": "none"}, "notes_on_the_results": {"notes": ["The plasma frequency is 5.95 eV in the ab plane and 5.17 along c, with a root mean square of 5.70. On their own k-mesh, these sums have 0.37 states per eV and atom at the Fermi level.", "The resistivity times λ is 11.4 × 10⁻¹⁶ Ω m² in the ab plane and 14.6 along c, with a harmonic mean of 12.3."]}, "run_times": {"this_property": ["r²SCAN single point with band energies (11 atoms, 338 k-points, bands at 49 k-points): 25 s on 4 vCPUs (Intel Xeon).", "r²SCAN single point with band energies, 6 runs (11 atoms, 338 k-points): from 6 s (bands at 132 k-points) to 32 s (bands at 968 k-points) on 16 vCPUs, summing to 1.7 min.", "BoltzTraP2, band interpolation and Boltzmann transport, 4 runs (11 atoms, 7 bands): from 12 s (306 irreducible k-points) to 16 s (132 irreducible k-points) on 4 vCPUs (Intel Xeon), summing to 56 s.", "Together these used 32 vCPU-minutes."]}}